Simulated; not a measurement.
{"formula": "MgSb2F12", "space_group": "P-1", "property": "one free layer's structure and bands, and the energy to peel it off the crystal", "method": {"name": "r²SCAN+rVV10, with HSE06 for the gap that is marked so", "program": "dft", "known_error": "In our tests its exfoliation energies lay within the wide scatter of measurements for three crystals and 35% under the one measurement for a fourth, the gaps of 11 monolayers were on average a fifth narrower than tunnelling spectra give on a substrate (which itself narrows them), and the ionisation energies of three dichalcogenides were within 0.15 eV of the usual values on a substrate, so that with the narrow gaps their affinities came out 0.4 to 0.6 eV too large, while wide-gap BN's ionisation energy was 1.5 eV too small. Those tests were all without HSE06."}, "notes": ["Here k is in the reciprocal vectors of the layer's cell.", "The layer's other figures leave out spin–orbit coupling.", "The shortest contact between the crystal's layers is F–F.", "The layer was relaxed with about 14 Å of vacuum between its images, keeping its symmetry, and wasn't tested for distortions or unstable vibrations. Its cell is converged to about 0.3% by its stress, with any steps made between relaxations in fixed cells.", "The space group and the ground state are the bulk crystal's, as are the sizes of the errors in the later notes, though their warnings about the method hold for the layer too.", "The remaining notes are on the crystal's structure and ground state.", "The gap of a halide in r²SCAN+rVV10 is typically 25 to 35% too narrow, by our tests."], "caution": "Some of these results are doubtful; see the notes after them.", "values": {"exfoliation_energy_meV_per_Å2": 17.9, "exfoliation_energy_meV_per_atom": 28, "layer_band_gap_eV": 5.84, "layer_gap_is_direct": null, "layer_least_direct_gap_eV": 5.84, "layer_least_direct_gap_at": "Γ", "layer_band_gap_hse06_eV": 7.33, "layer_band_gap_with_spin_orbit_eV": 5.84, "layer_ionisation_energy_eV": 11.23, "layer_electron_affinity_eV": 5.4, "layer_magnetic_order": "none", "layer_thickness_between_outermost_nuclei_Å": 7.28, "layer_strain_when_freed_percent": {"least": -0.3, "greatest": 0.0}, "layer_spacing_in_the_crystal_Å": 8.12, "shortest_contact_between_layers_Å": 2.81}, "structure": {"free_layer": {"layer_group_in_its_standard_setting": "p-1", "cell": {"a": 4.931, "b": 5.335, "gamma": 117.17}, "columns": ["element", "x", "y", "height_Å"], "atoms": [["Mg", 0.0, 0.0, 0.0], ["Sb", 0.6693, 0.3677, -2.172], ["Sb", 0.3307, 0.6323, 2.172], ["F", 0.923, 0.4978, -3.638], ["F", 0.3701, 0.0569, -3.036], ["F", 0.4756, 0.5938, -2.389], ["F", 0.8774, 0.1556, -1.566], ["F", 0.9596, 0.6659, -1.038], ["F", 0.4338, 0.2215, -0.529], ["F", 0.5662, 0.7785, 0.529], ["F", 0.0404, 0.3341, 1.038], ["F", 0.1226, 0.8444, 1.566], ["F", 0.5244, 0.4062, 2.389], ["F", 0.6299, 0.9431, 3.036], ["F", 0.077, 0.5022, 3.638]], "relaxed_in": "r²SCAN+rVV10"}, "bulk_crystal": {"cell": {"a": 4.933, "b": 5.337, "c": 8.507, "alpha": 74.33, "beta": 89.59, "gamma": 63}, "sites": [["Mg", "1a", 0, 0, 0], ["Sb", "2i", 0.2654, 0.5104, 0.7337], ["F", "2i", 0.0092, 0.7339, 0.8724], ["F", "2i", 0.0345, 0.2604, 0.4468], ["F", "2i", 0.0737, 0.26, 0.807], ["F", "2i", 0.4502, 0.7464, 0.0636], ["F", "2i", 0.4575, 0.7456, 0.7112], ["F", "2i", 0.4617, 0.7467, 0.3708]], "relaxed_in": "r²SCAN+rVV10", "starting_structure": "a guess, made by putting other elements into another crystal's structure, and relaxing or resizing it with learned potentials"}}, "ground_state": {"method": "r²SCAN+rVV10", "program": "dft", "energy_above_hull_meV_per_atom": 0, "magnetic_order": "none"}, "notes_on_the_results": {"notes": ["The layer's gap comes out indirect, with its valence top at a point near k = (0.15, −0.04) and its conduction bottom at Γ, but by under 0.1 eV, too little for the method to settle.", "In HSE06, by the DFT code, at the same positions and without spin–orbit coupling, the layer's gap is 7.33 eV, direct or nearly so. The crystal's gap in HSE06 is 7.05 eV.", "In the DFT code's r²SCAN+rVV10, the layer's gap is 5.84 eV with spin–orbit coupling and 5.84 eV without."]}, "run_times": {"this_property": ["r²SCAN+rVV10 single point, 7 runs (15 atoms, 100 k-points): 5 to 7 s each on 16 vCPUs (AMD EPYC), summing to 44 s.", "r²SCAN+rVV10 single point, 3 runs (15 atoms, cell with vacuum): from 13 s (16 k-points) to 15 s (25 k-points) on 4 vCPUs (AMD EPYC), summing to 43 s.", "r²SCAN+rVV10 relaxation in a fixed cell, 5 runs (15 atoms, 25 k-points, cell with vacuum, 5 steps): 8 to 13 s each on 16 vCPUs (AMD EPYC), summing to 49 s.", "r²SCAN+rVV10 single point with band energies, 4 runs (15 atoms, 25 k-points, cell with vacuum): from 9 s (bands at 29 k-points) to 18 s (bands at 82 k-points) on 16 vCPUs (AMD EPYC), summing to 53 s.", "HSE06 single point with band energies, 2 runs (15 atoms): 16 s (32 k-points, bands at 1 k-point) and 23 s (16 k-points, bands at 2 k-points, cell with vacuum) on 16 vCPUs (AMD EPYC).", "r²SCAN+rVV10+SOC single point with band energies (15 atoms, 16 k-points, bands at 14 k-points, cell with vacuum): 21 s on 16 vCPUs (AMD EPYC).", "Together these used 58 vCPU-minutes."]}}